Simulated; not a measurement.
{"formula": "HgCdS2", "space_group": "Pmn2_1", "property": "point defect", "of": {"defect": "In on Cd's site"}, "method": {"name": "HSE06 supercell at one k-point, with the atoms held where r²SCAN+rVV10 left them after a search in PBEsol, and corrected for its size", "program": "VASP 6.6.1, with our DFT code for the band gap and the permittivities, and pydefect 0.10.1 for the correction", "known_error": "Twenty donors' levels were 0.13 eV from measured ones on average, but the eight deeper than 0.1 eV were 0.3 off and the worst 1.2."}, "notes": ["Charges from +1 to −1 were calculated, in a supercell of 48 atoms whose images lie 9.9 Å apart. There, at one mean-value k-point, away from Γ, VASP relaxed nine defect structures with PBEsol, and then, with r²SCAN+rVV10, the best at each charge that the defect held. A relaxation stops, often at its first step in the second functional, once it is predicted to gain under 4 meV more in the first or 8 meV in the second, and that gain is counted. One that runs out of steps may have up to 50 meV left. The size correction (after Kumagai and Oba) uses a static permittivity of 12.4 to 14.1 by axis.", "Only the nearest neighbours are listed, so longer bonds may be left out.", "A shallow level's depth isn't the hybrid's own, since the model takes its mass and permittivity from the study in r²SCAN.", "The remaining notes are on the crystal's structure and ground state.", "Without spin–orbit coupling, a narrow gap in r²SCAN+rVV10 of a compound of Sb, Te, Hg or Tl can be too wide as well as too narrow."], "caution": "Some of these results are doubtful; see the notes after them.", "values": {"host_band_gap_eV": 1.24, "stable_charges": [1, 0], "transition_levels": [{"charges": "+1/0", "above_valence_band_eV": 1.24, "below_conduction_band_eV": 0.0, "kind": "shallow donor"}]}, "structure": {"cell": {"a": 4.162, "b": 7.18, "c": 6.78}, "sites": [["Hg", "2a", 0, 0.0849, 0], ["Cd", "2a", 0, 0.4174, 0.4981], ["S", "2a", 0, 0.0846, 0.6222], ["S", "2a", 0, 0.4207, 0.1242]], "relaxed_in": "r²SCAN+rVV10", "starting_structure": "a calculated one from the Alexandria database"}, "ground_state": {"method": "r²SCAN+rVV10", "program": "our DFT code", "energy_above_hull_meV_per_atom": 25, "magnetic_order": "none"}, "notes_on_the_results": {"notes": ["VASP then ran HSE06 on two of the defect's structures and on the perfect cell, with the atoms held. Those are the states that were stable in r²SCAN or might become so, and the hybrid hasn't tested any other charge. The valence-band top is the perfect cell's highest level, moved by r²SCAN's step from its k-point to the true top, and the gap of 1.2 eV is HSE06's by our DFT code. These values leave out spin–orbit coupling, which narrows the ground state's gap by 0.02 eV.", "As the Fermi level rises through the gap, the defect's charge goes from +1 to 0. (+1/0) is shallow: no deeper state of its electron was found, and a hydrogen-like model with a calculated band mass of 0.11 free-electron masses binds it by under 0.01 eV. No negative state was found to be stable in the gap.", "Counting from the valence-band top, the study from r²SCAN+rVV10's energies, in the same gap, has (+1/0) shallow, under 0.01 eV from the conduction-band bottom by a hydrogen-like model.", "At a charge of +1, it has 4 S at 2.46 Å, where Cd had 4 S at 2.53 Å.", "In HSE06 some of the charge is in a band at a charge of 0, so that state is left out.", "At a charge of −1 the extra electrons spread widely from each of the search's usual starting structures that settled in PBEsol, whose conduction band lies too low. So four distorted starting structures were relaxed again at a k-point where that band lies 0.94 eV higher. The lowest structure that kept those electrons localised was relaxed in r²SCAN+rVV10 at the usual k-point, and kept them there too.", "These further numbers aren't settled. A state at a charge of 0 isn't counted, since some of the charge is in a band. If it is counted, then by HSE06's own states, at +1 and 0, (+1/0) lies 0.79 eV inside the conduction band. The energy of so spread an electron depends on the cell. At its one k-point, the perfect crystal's lowest empty level lies 1.06 eV above the conduction-band bottom, and the electron gains up to 0.11 eV by exchange with itself."]}, "run_times": {"this_property": ["Our DFT code, r²SCAN single point, 2 runs (8 atoms): 9 s (54 k-points) and 19 s (180 k-points) on 4 vCPUs (AMD EPYC).", "Our DFT code, r²SCAN single point with band energies (8 atoms, 128 k-points, bands at 142 k-points): 17 s on 16 vCPUs (AMD EPYC).", "Our DFT code, r²SCAN single point with band energies, 2 runs (8 atoms, bands at 4 k-points): 15 s (108 k-points) and 17 s (128 k-points) on 4 vCPUs (AMD EPYC).", "Our DFT code, HSE06 single point (8 atoms, 108 k-points): 58 s on 16 vCPUs (AMD EPYC).", "Our DFT code, r²SCAN DFPT Γ-point phonons, permittivity and Born charges with their ground state (8 atoms, 180 k-points, further k-points of its own for the field's response): 65 s on 16 vCPUs (AMD EPYC).", "pydefect, finite-size charge corrections, 10 runs: 2 s each on 4 vCPUs (AMD EPYC), summing to 20 s.", "Its runs, timed or not, include those on the perfect crystal, and the semilocal search for the defect's structures."]}}